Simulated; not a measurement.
{"formula": "Y8FeGa2", "space_group": "C2/m", "property": "magnetic ground state among collinear orders", "method": {"name": "r²SCAN", "program": "dft", "known_error": "On metals of V to Ni other than oxides and halides in our tests, it told rightly whether a magnet has a net moment or is an antiferromagnet in 82 of 96, made strong magnets' net moments 14% too large on average, and gave moments to 13 of 22 that have no magnetic order. Its competing phases and elements may have used any of our builds. Put on one zero, their energies agreed within 0.13 meV per atom in nine of ten, but about one magnetic run in fifty ended in another state."}, "notes": ["The moments are spins alone, and a site's is that within a sphere whose radius is about 0.4 of its atom's shortest bond.", "A label such as Y2 counts that element's sites, in the structure's order.", "Moments that are too large can reverse the polarisation's sign, as they do in iron.", "r²SCAN puts the magnetic metals Cr, Fe and Co too low in energy beside many of their compounds, so one that has been made can seem unstable, most of all where that element is among its competing phases.", "In our tests r²SCAN made most magnetic metals' net moments too large, a few by over half. A weak moment can be several times too large, and even a large one may not be real."], "caution": "Some of these results are doubtful; see the notes after them.", "values": {"magnetic_order": "ferromagnetic", "kind_of_order_is_decided_in_this_method": false, "net_moment_μB_per_formula_unit": 1.97, "magnetisation_T": 0.077, "site_moments_μB": {"Y2": -0.11, "Y4": -0.06, "Fe": 2.68}, "spin_polarisation_at_fermi_level_percent": -8, "list_of_orders": [{"order": "spins opposed in none of the Fe–Fe pairs at 5.02 Å, none at 6.67 Å and all at 9.54 Å", "energy_meV_per_magnetic_atom": -4.1}, {"order": "parallel spins", "energy_meV_per_magnetic_atom": 0}, {"order": "spins opposed in none of the Fe–Fe pairs at 5.02 Å, all at 6.67 Å and none at 9.54 Å", "energy_meV_per_magnetic_atom": 18.0}, {"order": "spins opposed in none of the Fe–Fe pairs at 5.02 Å, half at 6.67 Å and none at 9.54 Å", "energy_meV_per_magnetic_atom": 19.1}, {"order": "spins opposed in all of the Fe–Fe pairs at 5.02 Å, none at 6.67 Å and half at 9.54 Å", "energy_meV_per_magnetic_atom": 37}]}, "structure": {"cell": {"a": 18.397, "b": 5.023, "c": 6.667, "beta": 105.08}, "sites": [["Y", "4i", 0.0904, 0, 0.4598], ["Y", "4i", 0.1584, 0, 0.9772], ["Y", "4i", 0.2962, 0, 0.6794], ["Y", "4i", 0.4767, 0, 0.2137], ["Fe", "2a", 0, 0, 0], ["Ga", "4i", 0.3159, 0, 0.2553]], "relaxed_in": "r²SCAN", "starting_structure": "a calculated one from the Alexandria database"}, "ground_state": {"method": "r²SCAN", "program": "dft", "energy_above_hull_meV_per_atom": 112}, "notes_on_the_results": {"notes": ["By their coarse meshes of k-points, the list's energies can be several meV off.", "The polarisation is averaged over about 0.1 eV, and is negative since it favours the minority spin.", "The magnetic order is undecided, since the lowest states are too close to rank with confidence. One of them has opposed spins and no net moment, and the values are for another.", "This is the lowest state found from eight collinear starts. The list's distances and energies, per Fe, are from rougher runs with fewer k-points, on the structure relaxed from parallel spins. With the full k-points, and relaxed only where that promised a gain, the best other state lies 1.3 meV per Fe higher. The list leaves out further states, from +26 up."]}}